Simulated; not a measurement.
{"formula": "C16H14N8S2", "space_group": "P2_1/c", "property": "band gap", "method": {"name": "HSE06, without phonons or spin–orbit coupling, but for the values that name the coupling", "program": "dft", "known_error": "In our tests on crystals of molecules or rare-gas atoms, HSE06's gap was 2 to 4.6 eV narrower than our G₀W₀'s and 3.8 narrower than one measured band gap, though 0.3 above one edge of absorption."}, "notes": ["Coordinates of k are in the reciprocal axes of the conventional cell."], "structure": {"cell": {"a": 9.304, "b": 13.439, "c": 6.726, "beta": 102.26}, "sites": [["C", "4e", 0.0289, 0.0383, 0.4354], ["C", "4e", 0.1213, 0.5926, 0.6861], ["C", "4e", 0.3553, 0.6747, 0.6382], ["C", "4e", 0.3458, 0.2112, 0.7973], ["C", "4e", 0.4055, 0.7275, 0.1535], ["C", "4e", 0.3978, 0.114, 0.8125], ["C", "4e", 0.452, 0.5949, 0.6547], ["C", "4e", 0.4447, 0.21, 0.3143], ["H", "4e", 0.0515, 0.5559, 0.203], ["H", "4e", 0.0611, 0.1071, 0.5193], ["H", "4e", 0.2291, 0.226, 0.7722], ["H", "4e", 0.3272, 0.6669, 0.1393], ["H", "4e", 0.3209, 0.0526, 0.8028], ["H", "4e", 0.4107, 0.5194, 0.6371], ["H", "4e", 0.4039, 0.1344, 0.3025], ["N", "4e", 0.0201, 0.1103, 0.8881], ["N", "4e", 0.024, 0.188, 0.017], ["N", "4e", 0.1058, 0.7176, 0.4741], ["N", "4e", 0.2014, 0.658, 0.6019], ["S", "4e", 0.1961, 0.504, 0.8642]], "relaxed_in": "r²SCAN+rVV10", "starting_structure": "a measured one from the Crystallography Open Database"}, "values": {"band_gap_eV": 4.46, "gap_type": "indirect", "valence_top_at": "Γ", "conduction_bottom_at": "zone-boundary point k = (0.5, 0, 0)", "least_direct_gap_eV": 4.51, "least_direct_gap_at": "zone-boundary point k = (0.5, 0, 0)", "band_gap_with_spin_orbit_eV": 4.46}, "ground_state": {"method": "r²SCAN+rVV10", "program": "dft", "energy_above_hull_meV_per_atom": 294, "band_gap_eV": 3.62, "magnetic_order": "none"}, "notes_on_the_results": {"notes": ["Spin–orbit coupling doesn't change the gap in r²SCAN on this structure, and so is taken not to change HSE06's.", "The remaining notes are on the crystal's structure and ground state.", "Its volume ends 6% smaller and its cell's c ends 6% shorter than in the measured structure from which it began. The calculation leaves out thermal and zero-point expansion."]}, "run_times": {"this_property": ["HSE06 single point with band energies (80 atoms, 6 k-points, bands at 7 k-points): 56 s on 32 vCPUs (Intel Xeon).", "r²SCAN single point, 2 runs (80 atoms): 18 s (48 k-points) and 22 s (12 k-points) on 16 vCPUs (Intel Xeon).", "r²SCAN single point with band energies, 3 runs (80 atoms, 12 k-points): from 10 s (bands at 14 k-points) to 22 s (bands at 57 k-points) on 16 vCPUs, summing to 50 s.", "r²SCAN+SOC single point with band energies (80 atoms, 12 k-points, with a search for the band edges over many further k-points): 45 s on 16 vCPUs (Intel Xeon).", "Together these used 66 vCPU-minutes.", "Of these, the runs added for a study of the band edges with spin–orbit coupling (methods run: r²SCAN, r²SCAN+SOC) used 36 vCPU-minutes.", "A calculation may also rest on runs that weren't added for it."]}}